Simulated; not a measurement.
{"formula": "BaIr2Ge2", "space_group": "I4/mmm", "property": "band gap", "method": {"name": "HSE06, without phonons or spin–orbit coupling", "program": "dft", "known_error": "In our tests HSE06 closed several narrow gaps, of up to 0.3 eV, and an optical one of 0.75 eV. A zero can also be false where the real crystal has a lower symmetry."}, "values": {"band_gap_eV": 0.0, "band_gap_with_spin_orbit_eV": null}, "structure": {"cell": {"a": 4.192, "c": 12.153}, "sites": [["Ba", "2a", 0, 0, 0], ["Ir", "4d", 0, 0.5, 0.25], ["Ge", "4e", 0, 0, 0.3541]], "relaxed_in": "r²SCAN", "starting_structure": "a calculated one from the Open Quantum Materials Database"}, "ground_state": {"method": "r²SCAN", "program": "dft", "energy_above_hull_meV_per_atom": 0, "band_gap_eV": 0.0, "band_gap_with_spin_orbit_eV": 0.0, "magnetic_order": "none"}, "notes_on_the_results": {"notes": ["HSE06 with spin–orbit coupling wasn't run, since so plain a metal would have no gap with it either."]}, "run_times": {"this_property": ["HSE06 single point with band energies (5 atoms, 147 k-points, bands at 5 k-points): 57 s on 16 vCPUs (AMD EPYC)."]}}